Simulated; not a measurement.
{"material": "Pm-3m HfIr₃(100) on I4/mcm Ni₂B(101)", "family": "joints between two conductors", "design": {"substrate": "Ni2B", "film": "HfIr3", "fit": 1}, "method": "One abrupt interface between two stoichiometric slabs in vacuum, at 0 K, with the film strained to the substrate. Indices are on the axes of each space group's standard setting. Each crystal was relaxed beforehand in r²SCAN+rVV10 in VASP. The learned potential PET-MAD ranked its faces and endings, and with D3 chose the arrangement, and but for magnetic metals and some other magnets set the film's thinning and inner displacements and each slab's far face, which DFT holds as they are. r²SCAN+rVV10 in our DFT code (PAW, 480 eV, dipole correction) relaxed up to 6 Å on each side of the interface, and the same atoms of each slab alone, for up to three pairs of endings. The values are those of the pair with the highest work of separation less the cost of its two cuts, which is the potential's less what the bare slabs gain in DFT.", "check_against_measurements": {"summary": "The works were compared with published values for 30 pairs. The 6 pairs of solid elements, whose values rest on estimated surface energies, were 0.27 J/m² off (root mean square), but the 24 of a metal on a carbide, nitride or boride, mostly measured as liquid drops and then raised by 28% (the median by which the solid metals' calculated surface energies exceed their liquids' measured surface tensions), were 1.3 J/m² too high on average, and their differences hardly beat predicting none (1.15 against 1.26 J/m²). The work functions of 41 faces, nearly all of elements, were 0.31 eV off, and 0.11 eV too low on average. Works between other compounds, and the distance, are unchecked. About a fifth of the library was added after this comparison: most of its magnets, ordered alloys and semimetals, every crystal of over 24 atoms, and those with Pr, Nd or a noble gas.", "properties": {"work of separation": {"bar": "missed, with an error in a change of 1.18 J/m², against a bar of 0.45 and 1.44 for predicting no change", "least_change_taken_as_resolved": "1.45 J/m²"}, "contact potential": {"bar": "missed, with an error in a change of 0.41 eV, against a bar of 0.30 and 0.82 for predicting no change", "least_change_taken_as_resolved": "0.45 eV"}}}, "warnings": ["Nothing tests how far the two crystals would react in time, or whether this interface could be grown. Other faces, endings or oxygen contents can give very different values."], "substrate": {"formula": "Ni2B", "space_group": "I4/mcm", "lattice_lengths_A": [4.922, 4.922, 4.195], "face": "(101)", "cells_in_the_ending": 1, "outer_planes_before_relaxing": "NiB, Ni at 0.5 Å, NiB at 1.7 Å, Ni at 2.1 Å", "on_the_relaxed_bare_face": "each element's outermost atom lies at a depth of 0.0 Å for Ni and 0.3 Å for B", "bare_work_function_eV": 4.98}, "film": {"formula": "HfIr3", "space_group": "Pm-3m", "lattice_lengths_A": [3.926, 3.926, 3.926], "face": "(100)", "cells_in_the_ending": 1, "outer_planes_before_relaxing": "HfIr, Ir₂ at 2.0 Å", "on_the_relaxed_bare_face": "each element's outermost atom lies at a depth of 0.0 Å for Hf and 0.0 Å for Ir", "note": "The lattice lengths are the unstrained crystal's, and the bare levels the strained film's.", "bare_work_function_eV": 4.83}, "fit": "4 cells of HfIr₃(100) on 4 of Ni₂B(101), with [010] along [1-1-1], in 63.7 Å² and 132 atoms; the film is strained by +3.7% and −0.4% in the plane and −1.1% along its normal", "values": {"work_of_separation_J_per_m2": 5.1, "shortest_distance_across_A": 2.04, "contact_potential_eV": -0.15}, "standard_errors": {}, "definitions": {"work_of_separation_J_per_m2": "The energy to part the interface into two relaxed slabs, with the film still strained.", "shortest_distance_across_A": "The shortest distance between an atom of the substrate and one of the film.", "contact_potential_eV": "The film's work function less the substrate's, on the bare faces that join."}, "search": ["the learned potential PET-MAD, with D3's dispersion, relaxed 32 placings of 2 pairs of endings, and has a work of separation of 5.16 J/m² for this one", "Ni₂B ends, before relaxing and in one cell of its face, in NiB, Ni at 0.5 Å, NiB at 1.7 Å, Ni at 2.1 Å", "HfIr₃ ends, before relaxing and in one cell of its face, in HfIr, Ir₂ at 2.0 Å"], "other_endings": ["in the same DFT with HfIr₃ ending in Ir₂, HfIr at 2.0 Å, which ranks 0.29 J/m² behind: contact potential +0.18 eV and work of separation 4.85 J/m², with a bare work function of 5.16 eV for HfIr₃ and Ir–B nearest across (its joined cell's furthest atom, of B, moved 0.72 Å)"], "bonding": "shortest distance across 2.04 Å (Ir–B, the film's atom first); contacts within 1.17 times their covalent radii and 0.7 Å of both atoms' shortest: Ir–B 6.3 per nm² at 2.04–2.17 Å, Ir–Ni 11.0 per nm² at 2.38–2.79 Å, Hf–Ni 22.0 per nm² at 2.52–3.33 Å, Hf–B 3.1 per nm² at 2.69 Å", "structure": {"cell_A": [[4.064, 0.0, 0.0], [0.266, 15.668, 0.0], [0.0, 0.0, 34.56]], "symbols": "Ni B Ni Ni B Ni Ni B Ni Ni B Ni Ni B Ni Ni B Ni Ni B Ni Ni B Ni Ni B Ni Ni B Ni Ni B Ni Ni B Ni Ni B Ni Ni B Ni Ni B Ni Ni B Ni Ni B Ni Ni B Ni Ni B Ni Ni B Ni Ni B Ni Ni B Ni Ni B Ni Ni B Ni Ni B Ni Ni B Ni Ni B Ni Ni B Ni Ir Ir Hf Ir Ir Ir Hf Ir Ir Ir Hf Ir Ir Ir Hf Ir Ir Ir Hf Ir Ir Ir Hf Ir Ir Ir Hf Ir Ir Ir Hf Ir Ir Ir Hf Ir Ir Ir Hf Ir Ir Ir Hf Ir Ir Ir Hf Ir", "substrate_atoms": 84, "positions_from_the_learned_potential_A": [[1.99, 3.55, 6.56], [1.9, 1.46, 6.8], [3.97, 1.91, 6.96], [2.86, 0.1, 8.03], [0.81, 0.63, 8.29], [1.85, 2.43, 8.62], [3.85, 1.89, 9.67], [0.81, 3.71, 9.91], [1.77, 0.29, 10.17], [1.76, 2.38, 11.26], [3.79, 2.88, 11.52], [3.73, 0.79, 11.78], [1.7, 0.25, 12.87], [2.71, 2.06, 13.15], [0.68, 2.55, 13.39], [3.7, 0.74, 14.49], [1.61, 1.23, 14.81], [2.59, 3.03, 15.01], [0.6, 2.5, 16.3], [0.63, 0.36, 16.31], [2.64, 0.86, 16.58], [3.07, 7.47, 6.56], [2.98, 5.38, 6.8], [0.99, 5.82, 6.96], [3.94, 4.02, 8.03], [1.9, 4.55, 8.29], [2.94, 6.35, 8.62], [0.87, 5.8, 9.67], [1.9, 7.63, 9.91], [2.85, 4.21, 10.17], [2.84, 6.3, 11.26], [0.81, 6.8, 11.52], [0.75, 4.71, 11.78], [2.74, 4.13, 12.86], [3.75, 5.96, 13.06], [1.67, 6.47, 13.39], [0.52, 4.61, 14.48], [2.43, 5.13, 14.79], [3.56, 6.8, 14.86], [1.45, 6.49, 16.26], [1.37, 4.37, 16.33], [3.32, 4.85, 16.55], [4.16, 11.39, 6.56], [4.07, 9.29, 6.8], [2.08, 9.74, 6.96], [0.96, 7.93, 8.03], [2.98, 8.46, 8.29], [4.02, 10.27, 8.62], [1.95, 9.72, 9.67], [2.98, 11.55, 9.91], [3.93, 8.13, 10.17], [3.92, 10.21, 11.26], [1.89, 10.72, 11.52], [1.84, 8.62, 11.78], [3.83, 8.06, 12.85], [0.8, 9.85, 13.14], [2.8, 10.37, 13.35], [1.75, 8.55, 14.71], [3.82, 9.14, 14.56], [0.83, 10.94, 14.93], [2.83, 10.44, 15.9], [1.94, 8.66, 16.75], [3.92, 8.46, 16.4], [1.17, 15.3, 6.56], [1.09, 13.21, 6.8], [3.16, 13.66, 6.96], [2.04, 11.85, 8.03], [4.06, 12.38, 8.29], [1.04, 14.18, 8.62], [3.04, 13.64, 9.67], [4.06, 15.46, 9.91], [0.95, 12.04, 10.17], [0.94, 14.13, 11.26], [2.97, 14.63, 11.52], [2.92, 12.54, 11.78], [0.89, 11.99, 12.81], [1.95, 13.82, 13.11], [4.0, 14.36, 13.37], [2.98, 12.49, 14.35], [0.95, 13.01, 14.65], [1.99, 14.8, 14.99], [4.05, 14.15, 16.1], [3.99, 12.08, 16.49], [2.01, 12.66, 16.41], [2.82, 4.73, 27.99], [0.83, 6.68, 28.0], [2.86, 6.69, 26.15], [0.79, 4.73, 26.19], [2.83, 4.73, 24.22], [0.83, 6.68, 24.22], [2.88, 6.67, 22.3], [0.82, 4.71, 22.27], [2.9, 4.74, 20.31], [0.89, 6.67, 20.34], [3.0, 6.74, 18.42], [0.95, 4.74, 18.37], [2.76, 0.82, 27.99], [0.76, 2.76, 28.0], [2.79, 2.77, 26.15], [0.72, 0.81, 26.19], [2.76, 0.81, 24.22], [0.76, 2.77, 24.22], [2.79, 2.77, 22.27], [0.71, 0.82, 22.26], [2.73, 0.81, 20.28], [0.77, 2.78, 20.28], [2.8, 2.78, 18.37], [0.65, 0.78, 18.36], [2.96, 12.57, 27.99], [0.96, 14.51, 28.0], [2.99, 14.52, 26.15], [0.92, 12.56, 26.19], [2.96, 12.56, 24.22], [0.96, 14.52, 24.22], [2.96, 14.54, 22.28], [0.9, 12.57, 22.29], [2.89, 12.56, 20.35], [0.89, 14.52, 20.3], [2.85, 14.47, 18.42], [0.76, 12.53, 18.45], [2.89, 8.65, 27.99], [0.9, 10.6, 28.0], [2.93, 10.61, 26.15], [0.86, 8.64, 26.19], [2.89, 8.64, 24.22], [0.89, 10.6, 24.22], [2.91, 10.61, 22.31], [0.87, 8.64, 22.3], [2.92, 8.65, 20.4], [0.88, 10.61, 20.33], [2.91, 10.58, 18.42], [0.95, 8.64, 18.56]], "relaxed_positions_A": [[1.99, 3.55, 6.56], [1.9, 1.46, 6.8], [3.97, 1.91, 6.96], [2.86, 0.1, 8.03], [0.81, 0.63, 8.29], [1.85, 2.43, 8.62], [3.85, 1.89, 9.67], [0.81, 3.71, 9.91], [1.77, 0.29, 10.17], [1.76, 2.38, 11.26], [3.79, 2.88, 11.52], [3.73, 0.79, 11.78], [1.7, 0.25, 12.87], [2.71, 2.06, 13.15], [0.68, 2.55, 13.39], [3.71, 0.74, 14.5], [1.63, 1.23, 14.81], [2.61, 3.03, 15.03], [0.61, 2.52, 16.31], [0.65, 0.38, 16.3], [2.65, 0.87, 16.59], [3.07, 7.47, 6.56], [2.98, 5.38, 6.8], [0.99, 5.82, 6.96], [3.94, 4.02, 8.03], [1.9, 4.55, 8.29], [2.94, 6.35, 8.62], [0.87, 5.8, 9.67], [1.9, 7.63, 9.91], [2.85, 4.21, 10.17], [2.84, 6.3, 11.26], [0.81, 6.8, 11.52], [0.75, 4.71, 11.78], [2.73, 4.13, 12.87], [3.76, 5.96, 13.05], [1.68, 6.48, 13.39], [0.54, 4.61, 14.48], [2.46, 5.12, 14.78], [3.57, 6.8, 14.86], [1.45, 6.52, 16.27], [1.39, 4.39, 16.32], [3.34, 4.86, 16.55], [4.16, 11.39, 6.56], [4.07, 9.29, 6.8], [2.08, 9.74, 6.96], [0.96, 7.93, 8.03], [2.98, 8.46, 8.29], [4.02, 10.27, 8.62], [1.95, 9.72, 9.67], [2.98, 11.55, 9.91], [3.93, 8.13, 10.17], [3.92, 10.21, 11.26], [1.89, 10.72, 11.52], [1.84, 8.62, 11.78], [3.83, 8.06, 12.85], [0.8, 9.86, 13.12], [2.8, 10.38, 13.35], [1.76, 8.56, 14.7], [3.83, 9.14, 14.55], [0.83, 10.93, 14.93], [2.84, 10.46, 15.89], [1.9, 8.7, 16.77], [3.89, 8.47, 16.39], [1.17, 15.3, 6.56], [1.09, 13.21, 6.8], [3.16, 13.66, 6.96], [2.04, 11.85, 8.03], [4.06, 12.38, 8.29], [1.04, 14.18, 8.62], [3.04, 13.64, 9.67], [4.06, 15.46, 9.91], [0.95, 12.04, 10.17], [0.94, 14.13, 11.26], [2.97, 14.63, 11.52], [2.92, 12.54, 11.78], [0.88, 12.0, 12.82], [1.95, 13.82, 13.11], [4.0, 14.36, 13.38], [2.98, 12.5, 14.36], [0.95, 13.01, 14.66], [2.0, 14.8, 14.99], [4.07, 14.17, 16.11], [4.0, 12.1, 16.49], [2.02, 12.67, 16.43], [2.81, 4.74, 27.97], [0.81, 6.68, 27.98], [2.84, 6.69, 26.12], [0.77, 4.73, 26.17], [2.81, 4.73, 24.19], [0.81, 6.69, 24.2], [2.87, 6.67, 22.28], [0.8, 4.72, 22.28], [2.89, 4.74, 20.3], [0.88, 6.66, 20.33], [2.98, 6.74, 18.43], [0.93, 4.75, 18.37], [2.74, 0.82, 27.97], [0.74, 2.77, 27.98], [2.78, 2.78, 26.12], [0.71, 0.81, 26.17], [2.74, 0.82, 24.19], [0.74, 2.77, 24.2], [2.78, 2.77, 22.25], [0.7, 0.82, 22.27], [2.71, 0.82, 20.27], [0.76, 2.78, 20.28], [2.78, 2.79, 18.37], [0.65, 0.8, 18.35], [2.94, 12.57, 27.97], [0.94, 14.52, 27.98], [2.98, 14.53, 26.12], [0.91, 12.56, 26.17], [2.94, 12.57, 24.19], [0.94, 14.52, 24.2], [2.95, 14.54, 22.26], [0.88, 12.57, 22.29], [2.86, 12.56, 20.32], [0.87, 14.53, 20.29], [2.83, 14.5, 18.41], [0.76, 12.55, 18.44], [2.87, 8.65, 27.97], [0.88, 10.6, 27.98], [2.91, 10.61, 26.12], [0.84, 8.65, 26.17], [2.87, 8.65, 24.19], [0.87, 10.61, 24.2], [2.9, 10.62, 22.28], [0.85, 8.65, 22.31], [2.91, 8.65, 20.37], [0.85, 10.61, 20.3], [2.89, 10.58, 18.41], [0.93, 8.63, 18.55]], "largest_force_eV_per_A": 0.019}, "run_times": ["structure search with the learned potential PET-MAD and D3 (132 atoms): 170 s on 16 vCPUs (Intel Xeon).", "r²SCAN+rVV10 relaxation of a slab in our DFT code, 5 runs (48 to 132 atoms): 70 to 667 s each on 16 vCPUs (AMD EPYC, Intel Xeon).", "r²SCAN+rVV10 single point of a slab in our DFT code, 5 runs (48 to 132 atoms): 62 to 545 s each on 16 vCPUs (AMD EPYC, Intel Xeon)."]}